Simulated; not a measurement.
{"formula": "YbAgO2", "space_group": "R-3m", "property": "lattice thermal conductivity", "of": {"temperature_K": 300}, "method": {"name": "the phonons' Boltzmann equation with three-phonon, four-phonon and isotope scattering but none by spins, and wave-like tunnelling between branches, on forces from r²SCAN", "program": "The DFT code, phono3py 4.13 and FourPhonon 1.3, with our own scripts for the force constants", "known_error": "In our test of r²SCAN near 300 K on 44 crystals that are bonded in three dimensions, it lay typically 13% above single crystals' measured values and 50% above polycrystals', and one in ten was off by a factor of 2. None of those was a metal or a magnet, or held hydrogen."}, "notes": ["The conductivity is a mean over directions, for the perfect lattice as it is at 0 K, whether or not that survives to this temperature.", "The force constants were fitted to the forces in 78 randomly displaced supercells, with Born charges found by perturbation theory with PBEsol+U, on the crystal as relaxed in that, with a U of 5.4 eV on Yb.", "The forces are those of the antiferromagnetic state that was calculated, at 0 K. Heat that the spins carry is left out, and so is their scattering of phonons. That scattering would lower the lattice's part, above all where the spins are disordered. In our test at 300 K, MnF₂, MnO and MnTe, and NiO and Fe₂O₃ with a U, came out at 0.7 to 1.4 times their measured conductivities, but Cr₂O₃ at 3.4 times.", "The strongest bonds set the cubic forces' share, which says little of a loosely held atom.", "The carriers' medians are weighted by the heat that each mode carries, and that of the free path needn't be the product of the other two. These medians follow whichever modes still carry the heat, so more scattering can raise them.", "Branches are counted from the lowest at each wavevector.", "The phonons' mesh has 3,969 wavevectors, and a listed mode's share of the heat is that of all its equivalent wavevectors together. The modes nearest Γ also stand for the longer waves that the mesh misses, so their shares, and those of the lowest frequencies, depend on the mesh. The four-phonon rates are sampled at random, so the lifetime and share of a mode that is scattered mostly that way can be far off.", "The grains' walls are taken to scatter every phonon. The values by axis within one grain include tunnelling.", "The crystal is taken as perfectly ordered, and any mixing of its elements on one kind of site, as in a solid solution, would usually lower the conductivity, and greatly if their masses differ widely.", "The heat capacity and the diffusivity too are the vibrations' alone.", "Wavevectors q are in the reciprocal axes of the conventional cell.", "The values leave out spin–orbit coupling.", "The remaining notes are on the crystal's structure and ground state.", "r²SCAN binds trivalent Yb too weakly, by about 0.6 eV for each Yb atom beyond its usual error, and divalent YbCl₂ by 0.4, in our tests against measurement. It also puts Yb's filled 4f levels too high, which narrows the gap of a compound of divalent Yb or closes it.", "Beside the open 4f shell of trivalent Ce, Eu or Yb, the gap in r²SCAN usually opens at the 4f levels, and was 4 to 8 times too narrow in our tests on five oxides.", "With spin–orbit coupling a gap in r²SCAN is usually too narrow, so it needn't be nearer the real one than the gap without.", "r²SCAN can choose the wrong magnetic order, or give one to a crystal that really has none."], "caution": "Some of these results are doubtful; see the notes after them.", "structure": {"cell": {"a": 3.435, "c": 18.54}, "sites": [["Ag", "3a", 0, 0, 0], ["Yb", "3b", 0, 0, 0.5], ["O", "6c", 0, 0, 0.1111]], "relaxed_in": "r²SCAN", "starting_structure": "a calculated one from the Materials Project"}, "values": {"conductivity_W_per_m_K": 14, "conductivity_by_axis_W_per_m_K": {"a": 14, "b": 14, "c": 16}, "isotopically_pure_conductivity_W_per_m_K": 15, "conductivity_in_100_nm_grains_W_per_m_K": 8.2, "conductivity_by_axis_within_one_100_nm_grain_W_per_m_K": {"a": 7.7, "b": 7.7, "c": 9.2}, "frequency_below_which_heat_is_carried_in_100_nm_grains_cm-1": {"50%": 89, "90%": 186}, "percent_of_heat_by_the_lowest_three_branches_in_100_nm_grains": 48, "lattice_thermal_diffusivity_mm2_per_s": 6.6, "isochoric_heat_capacity_MJ_per_m3_K": 2.2, "heat_carriers": {"median_free_path_nm": 68, "median_speed_km_per_s": 2.5, "median_lifetime_ps": 22, "percent_of_heat_capacity_that_carries_half_the_heat": 1.7}, "frequency_below_which_heat_is_carried_cm-1": {"50%": 64, "90%": 147}, "percent_of_heat_by_frequency_cm-1": {"0 to 20": 10, "20 to 40": 33, "40 to 60": 7, "60 to 80": 14, "80 to 100": 11, "100 to 120": 8, "120 to 140": 6, "140 to 160": 4, "160 to 180": 1, "180 to 200": 2, "over 200": 5}, "percent_of_heat_by_branch": {"1": 25, "2": 19, "3": 22, "4": 15, "5": 12, "6": 3, "7 to 12": 4}, "modes_that_carry_the_most_heat": [{"branch": 2, "at": "q = (1/21, 1/21, 1/3)", "equivalent_wavevectors": 12, "frequency_cm-1": 30, "speed_km_per_s": 3.1, "lifetime_ps": 120, "percent_of_heat": 2.1}, {"branch": 2, "at": "q = (1/21, 0, 0)", "equivalent_wavevectors": 6, "frequency_cm-1": 14, "speed_km_per_s": 2.6, "lifetime_ps": 260, "percent_of_heat": 2.0}, {"branch": 1, "at": "q = (0, 1/21, 1/3)", "equivalent_wavevectors": 6, "frequency_cm-1": 16, "speed_km_per_s": 2.5, "lifetime_ps": 300, "percent_of_heat": 2.0}, {"branch": 2, "at": "q = (0, 1/21, 1/3)", "equivalent_wavevectors": 6, "frequency_cm-1": 22, "speed_km_per_s": 3.1, "lifetime_ps": 160, "percent_of_heat": 1.8}, {"branch": 2, "at": "q = (1/21, 0, 1/3)", "equivalent_wavevectors": 6, "frequency_cm-1": 23, "speed_km_per_s": 3.1, "lifetime_ps": 160, "percent_of_heat": 1.7}, {"branch": 1, "at": "q = (1/21, 0, 0)", "equivalent_wavevectors": 6, "frequency_cm-1": 6, "speed_km_per_s": 1.2, "lifetime_ps": 1000, "percent_of_heat": 1.7}, {"branch": 1, "at": "q = (1/21, 1/21, 1/3)", "equivalent_wavevectors": 12, "frequency_cm-1": 26, "speed_km_per_s": 2.5, "lifetime_ps": 140, "percent_of_heat": 1.6}, {"branch": 3, "at": "q = (1/21, 0, 0)", "equivalent_wavevectors": 6, "frequency_cm-1": 25, "speed_km_per_s": 4.3, "lifetime_ps": 62, "percent_of_heat": 1.4}], "heat_capacity_weighted_anharmonic_linewidth_percent_of_frequency": 2.1, "that_linewidth_without_four_phonon_scattering_percent": 0.7, "cubic_forces_at_classical_thermal_displacements_percent_of_harmonic": 20, "four_phonon_percent_of_heat_carrying_phonons_scattering": 29, "tunnelling_percent_of_conductivity": 0}, "ground_state": {"method": "r²SCAN", "program": "dft", "energy_above_hull_meV_per_atom": 0, "magnetic_order": "antiferromagnetic", "kind_of_order_is_decided_in_this_method": false}, "notes_on_the_results": {"notes": ["The conductivity would be 84% higher without four-phonon scattering, and 1% lower in the relaxation-time approximation. The rise without four-phonon scattering is more than those collisions' share suggests, partly since it rests on modes with little other scattering, which are sampled coarsely.", "Our own correction for the longest sound waves, which phono3py's mesh samples poorly, gives 7% of the conductivity.", "By the fitted force constants, the lowest optical mode at Γ is 77 cm⁻¹, moving the atoms mostly perpendicular to c, with 65% of its kinetic energy on Ag and 33% on Yb; and the lowest mode of the waves that double the cell, at q = (0, 0, 3/2), is 23 cm⁻¹, moving the atoms mostly perpendicular to c, with 85% of its kinetic energy on Yb and 15% on O. Under 40 cm⁻¹ the fit can be off by tens of cm⁻¹, and can hide a weak instability. A mode can be low because its atoms are heavy, so these shares needn't show which atom is held most loosely.", "A separate calculation of its harmonic spectrum, by frozen waves, found no imaginary mode at its own wavevectors.", "The remaining notes are on the crystal's structure and ground state.", "The magnetic order is undecided, since the lowest states are too close to rank with confidence.", "The gap depends on the order: in r²SCAN and on the same k-points, another state, with a net moment of 1.0 μB per formula unit, has a gap that is 0.16 eV narrower."]}, "run_times": {"this_property": ["Drawing of randomly displaced supercells: 1 s on 4 vCPUs (AMD EPYC).", "r²SCAN single point, 82 runs (spin-polarised): from 16 s (24 atoms, 20 k-points) to 53 s (40 atoms, 20 k-points) on 16 vCPUs, summing to 41 min.", "PBEsol+U single point, 5 runs (8 atoms, spin-polarised): from 4 s (49 k-points, light settings) to 28 s (361 k-points) on 4 vCPUs (AMD EPYC), summing to 72 s.", "PBEsol+U search for the lowest filling of the orbitals, 2 runs (8 atoms, 25 k-points, spin-polarised, light settings): 4 to 24 s each on 4 vCPUs (AMD EPYC).", "PBEsol+U relaxation (8 atoms, 100 k-points, spin-polarised, 6 steps): 58 s on 4 vCPUs (AMD EPYC).", "PBEsol+U single point with band energies, 2 runs (8 atoms, 361 k-points, spin-polarised): 33 s (bands at 30 k-points) and 48 s (bands at 61 k-points) on 4 vCPUs (AMD EPYC).", "PBEsol+U DFPT permittivity and Born charges with their ground state (8 atoms, 196 k-points, 448-point k-mesh for the field's response in a reduced basis, 2,160-point k-mesh for the sum of the electric susceptibility, spin-polarised): 5.3 min on 16 vCPUs (AMD EPYC).", "phono3py and FourPhonon, phonon Boltzmann transport with three-phonon scattering and randomly sampled four-phonon processes, after a fit of force constants to given forces (4 atoms, 3,969 three-phonon q-points): 3.1 min on 16 vCPUs (Intel Xeon).", "Together these used 14 vCPU-hours."]}}